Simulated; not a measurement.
{"step": "Sc(cyclo[CCHCHCHCH])Cp2* → ScCp2* + cyclo[CCHCHCHCH]*", "abbreviations": {"Cp": "cyclopentadienyl, C5H5"}, "face": "Al₃Sc(111)", "about": "Part of a network of reactions for the thermal atomic layer deposition of Al3Sc on itself. The slab was cut from the crystal at rev-vdW-DF2's lattice (a = 4.094 Å), and is 7.3 Å thick, with its lowest 50% of atoms held and Al and Sc outermost. In rev-vdW-DF2 it had the lowest surface energy of 9 endings of 5 low-index faces that aren't polar, each in its smallest cell, at chemical potentials midway between those of the film's equilibria with its two neighbouring solids. In rev-vdW-DF2's tests of this slab with Cl, CO and an adatom, a finer k-mesh than the energies' moved an energy of adsorption by up to 0.03 eV (2.3%), a wider cell (where the site was the same) by 0.04 eV (2.8%), and more held layers by 0.11 eV (7.6%), where the percentages are of those energies' mean size.", "method": "Plane-wave PAW DFT in our DFT code. rev-vdW-DF2 made the structures and vibrations, from starts that learned potentials proposed, and r²SCAN+rVV10, optB88-vdW and RPBE are single points on those structures. optB88-vdW is close kin to rev-vdW-DF2, so their agreement shows little, and RPBE has no dispersion, so it binds large fragments too weakly. A star marks what is adsorbed. Each fragment is alone in its cell on a clean face, where a film that grows is crowded and rough. Energies are electronic, with no zero-point energy unless they say so. The slab is Al84Sc28, with its lowest 56 atoms held, in a cell of 2.03 nm² by 27.5 Å, with a dipole correction. Its k-mesh is 2×2 shifted for structures and 2×2 shifted for energies, which are extrapolated from a Gaussian smearing of 0.2 eV. Each energy had a search for lower electronic states. rev-vdW-DF2's also tested for a magnet, and the other methods have spin only where it found one. Wavenumbers are with the slab held still, so by the reduced mass the stretch of a bond to one of its atoms is too low, by up to about half where that atom is much the lighter. Reactants and products are each at their lowest found, and apart, from runs that aren't among those timed here. Atoms count as bonded within 1.22 times the sum of their covalent radii plus 0.1 Å, and hollows of different stacking aren't told apart.", "search": "The learned potential PET-MAD began 32 scans, and refined the lowest, which it also tried at 24 other places. Another learned potential climbed from 32 copies of the lowest tops. DFT tried 3 of the lowest paths, and a lower one may exist. Moves between sites and conformers are taken to be faster than the step. One calculator jumped between all these structures, which is the likely cause of any warning on its trajectory's energy.", "known_errors": ["Against 15 barriers of small molecules on Ru, Rh, Ir and NiAl, derived from measurements (three are those of functionals that match molecular beams, one of them RPBE), the mean absolute error was 0.41 eV (46% of the mean size) in rev-vdW-DF2, 0.50 (55%) in r²SCAN+rVV10, 0.35 (39%) in optB88-vdW and 0.16 (18%) in RPBE. On average rev-vdW-DF2 put the 7 from the gas 0.56 eV (77%) too low, the 5 splittings on the surface 0.29 eV (31%) too low and the 3 recombinations 0.28 eV (22%) too high. In rev-vdW-DF2, 29 differences between them of over 0.2 eV (0.87 on average) were 58% off, and 86% had the right sign. So rev-vdW-DF2 missed our pass mark (0.2 eV and 25%, with differences under 50% off and 85% right in sign). RPBE met it. Trends between faces are barely tested. No measured case had a halogen, a precursor or a large ligand, or was on Mo or a silicide.", "In all 26 whole reactions that were checked against tabulated enthalpies (of metal halides, carbonyls and RuO₄), all four methods put the way from the gaseous precursor to the film too far uphill, by a mean 1.6 to 1.9 eV a molecule (47% to 57% of the mean size). Their spread doesn't show this error, and how it's shared among the steps is unknown.", "A random 162 steps were searched again on PET-MAD alone, about three times as hard and from another seed. In rev-vdW-DF2 its top was over 0.1 eV lower (about 14% of a typical barrier) in 24, and that much higher in 11. Only 10 of the lower ones were converged saddles that lead to the products, and those were at most 0.5 eV lower.", "As a test of the program alone, VASP made r²SCAN+rVV10 single points on the same structures for 1099 steps of smaller fragments without spin. Its barriers differed from our DFT code's by a mean 0.004 eV (0.6% of their mean size), and by at most 0.03."], "outcome": "The top is a saddle that was converged on DFT's forces, with a negative curvature along its mode. DFT relaxations from its two sides gave the structures before and after it. Those could stop at 0.05 eV/Å, so either may be a shelf and no true minimum.", "top_above_the_reactants_eV": {"rev-vdW-DF2": 0.75, "r²SCAN+rVV10": 0.76, "optB88-vdW": 0.73, "RPBE": 0.62, "range": "0.14 eV, 20% of their mean size (0.03 eV without RPBE)"}, "reaction_energy_eV": {"rev-vdW-DF2": 0.21, "r²SCAN+rVV10": 0.15, "optB88-vdW": 0.25, "RPBE": 0.07, "range": "0.18 eV, 106% of their mean size (0.10 eV without RPBE)", "signs": "agree"}, "rates": {"about": "By transition-state theory, at kT/h over the highest in free energy of the top and the two sides, with no tunnelling, diffusion or count of equivalent paths. Where two fragments meet, a constant is per site, and is to be multiplied by both coverages. The adsorbate's atoms vibrate harmonically on a rigid slab, with imaginary modes and those under 50 cm⁻¹ raised to that, which understates the entropy of what is loosely bound.", "°C": [200, 300, 400], "forward": {"rev-vdW-DF2_zero_point_change_to_the_top_eV": 0.0, "rev-vdW-DF2_prefactor_over_the_top_at_300_°C_per_s": "1.8e+12", "log10_rate_constant_per_s": {"rev-vdW-DF2": [4.3, 5.7, 6.7], "r²SCAN+rVV10": [4.2, 5.6, 6.6], "optB88-vdW": [4.5, 5.8, 6.8], "RPBE": [5.6, 6.8, 7.6], "range": [1.4, 1.2, 1.0], "range_without_RPBE": [0.3, 0.2, 0.2]}}, "backward": {"rev-vdW-DF2_zero_point_change_to_the_top_eV": 0.0, "rev-vdW-DF2_prefactor_over_the_top_at_300_°C_per_s": "1.8e+12", "log10_rate_constant_per_s": {"rev-vdW-DF2": [6.5, 7.5, 8.2], "r²SCAN+rVV10": [5.8, 6.9, 7.7], "optB88-vdW": [7.1, 8.0, 8.6], "RPBE": [6.3, 7.3, 8.1], "range": [1.3, 1.1, 0.9], "range_without_RPBE": [1.3, 1.1, 0.9]}}}, "in_rev-vdW-DF2": {"apart": {"Sc(cyclo[CCHCHCHCH])Cp2*": "Sc to 3 Al and 1 Sc; C to 1 Sc (×9); C to 1 Al and 1 Sc", "ScCp2*": "Sc to 3 Al and 1 Sc; C to 1 Sc (×5)", "cyclo[CCHCHCHCH]*": "C to 1 Al and 1 Sc; C to 1 Sc (×4)"}, "along_the_path": {"before": {"eV_against_the_top_on_the_structures_mesh": -0.74, "parting_Sc1–C22_Å": 2.27, "bonded": "Sc to 3 Al and 1 Sc; C to 1 Sc (×9); C to 1 Al and 1 Sc"}, "top": {"eV_against_the_top_on_the_structures_mesh": 0.0, "parting_Sc1–C22_Å": 3.46, "bonded": "Sc to 3 Al and 2 Sc; C to 1 Sc (×9); C to 1 Al and 1 Sc"}, "after": {"eV_against_the_top_on_the_structures_mesh": -0.43, "parting_Sc1–C22_Å": 4.91, "bonded": "Sc to 3 Al and 2 Sc; C to 1 Sc (×9); C to 1 Al and 1 Sc"}}, "at_the_top": {"bonds_to_the_slab_Å": {"Sc1–Al(s)": [2.67, 3.31, 3.38], "Sc1–Sc(s)": [3.39, 3.6], "C12–Sc(s)": [2.5], "C14–Sc(s)": [2.52], "C16–Sc(s)": [2.58], "C18–Sc(s)": [2.58], "C20–Sc(s)": [2.51], "C22–Al(s)": [2.03], "C22–Sc(s)": [2.42], "C23–Sc(s)": [2.45], "C25–Sc(s)": [2.56], "C27–Sc(s)": [2.58], "C29–Sc(s)": [2.49]}, "own_bonds_Å": {"Sc1–C2": 2.46, "Sc1–C4": 2.45, "C2–C4": 1.41, "Sc1–C6": 2.46, "C4–C6": 1.43, "Sc1–C8": 2.47, "C6–C8": 1.41, "Sc1–C10": 2.45, "C2–C10": 1.43, "C8–C10": 1.42, "C12–C14": 1.42, "Sc1–C16": 2.65, "C14–C16": 1.42, "Sc1–C18": 2.69, "C16–C18": 1.43, "C12–C20": 1.42, "C18–C20": 1.42, "C22–C23": 1.45, "C23–C25": 1.43, "C25–C27": 1.41, "C22–C29": 1.44, "C27–C29": 1.42}, "bader_charge_e": -1.32, "bader_charges_e": {"Sc1": 1.45, "C2": -0.15, "C4": -0.16, "C6": -0.16, "C8": -0.13, "C10": -0.23, "C12": -0.14, "C14": -0.14, "C16": -0.24, "C18": -0.23, "C20": -0.14, "C22": -0.81, "C23": -0.25, "C25": -0.14, "C27": -0.13, "C29": -0.22}, "work_function_eV": {"clean": 4.43, "with_it": 3.81}, "d_band_centre_of_the_bonded_atoms_when_clean_eV": 1.96, "largest_move_of_a_slab_atom_Å": 0.98, "wavenumbers_cm-1": "76i 60 61 72 78 81 99 116 131 138 160 172 202 234 243 254 286 290 292 322 354 578 588 588 597 599 628 698 711 762 770 775 778 784 802 808 819 823 824 826 831 836 852 857 862 878 926 975 993 996 1000 1010 1022 1035 1041 1046 1056 1081 1098 1108 1114 1134 1230 1255 1260 1308 1344 1346 1350 1353 1366 1399 1412 1412 1417 1419 2920 3008 3026 3042 3049 3116 3117 3125 3128 3131 3136 3137 3143 3151", "structure_Å": "Sc1 0.00 0.00 2.23; C2 1.27 1.77 3.37; H3 1.15 2.81 3.07; C4 0.52 1.09 4.36; H5 -0.28 1.51 4.97; C6 1.02 -0.25 4.45; H7 0.66 -1.02 5.14; C8 2.07 -0.38 3.52; H9 2.66 -1.28 3.34; C10 2.21 0.85 2.83; H11 3.04 1.12 2.15; C12 -4.34 -1.52 2.93; H13 -5.36 -1.90 2.89; C14 -3.16 -2.30 3.02; H15 -3.12 -3.39 3.06; C16 -2.05 -1.42 3.13; H17 -1.04 -1.76 3.40; C18 -2.55 -0.09 3.08; H19 -2.01 0.85 3.27; C20 -3.96 -0.15 2.94; H21 -4.63 0.71 2.91; C22 1.29 -3.17 1.71; C23 0.11 -3.94 2.02; H24 -0.92 -3.58 2.00; C25 0.48 -5.22 2.52; H26 -0.21 -5.99 2.87; C27 1.88 -5.28 2.57; H28 2.48 -6.11 2.95; C29 2.38 -4.03 2.10; H30 3.43 -3.72 2.16; Sc(s) 2.30 0.75 -0.15; Sc(s) -3.10 -1.13 0.79; Al(s) 1.66 -1.95 0.13; Al(s) 0.12 2.58 0.05; Al(s) -0.47 -0.25 -0.38; Sc(s) 1.24 -4.97 0.09"}}, "notes": ["Whatever has over nine atoms other than H is in a wider cell than the rest. Each energy is taken against its own cell's clean slab."], "doubts": ["Some of these results are doubtful; see the notes after them."], "notes_on_the_results": {"doubts": ["Sc(cyclo[CCHCHCHCH])Cp2* moves an atom of the slab by 0.87 Å, so it doesn't simply lie on the face as that was cut.", "Sc(cyclo[CCHCHCHCH])Cp2* has a ring that lies on the slab, and holds its Sc by only one carbon, so it's well on the way to splitting.", "The top moves an atom of the slab by 0.98 Å, so it doesn't simply lie on the face as that was cut."]}, "run_times": ["a search for a fragment's poses with the learned potential PET-MAD (142 atoms): 2,624 s on 16 vCPUs (AMD EPYC).", "a search for a step's saddles with the learned potential PET-MAD (142 atoms): 2,052 s on 16 vCPUs (AMD EPYC).", "rev-vdW-DF2 search for a saddle and its ends in our DFT code, with the learned potential PET-MAD choosing the steps, 2 runs (142 atoms): 676 to 3,757 s each on 16 vCPUs (AMD EPYC).", "rev-vdW-DF2 relaxation of a slab in our DFT code (112 atoms): 53 s on 16 vCPUs (AMD EPYC).", "rev-vdW-DF2 single point on a slab in our DFT code, with a search for lower electronic states, 3 runs (112 to 142 atoms): 47 to 405 s each on 16 vCPUs (AMD EPYC).", "r²SCAN+rVV10 single point on a slab in our DFT code, with a search for lower electronic states, 2 runs (112 to 142 atoms): 127 to 153 s each on 16 vCPUs (AMD EPYC).", "optB88-vdW single point on a slab in our DFT code, with a search for lower electronic states, 2 runs (112 to 142 atoms): 37 to 48 s each on 16 vCPUs (AMD EPYC).", "RPBE single point on a slab in our DFT code, with a search for lower electronic states, 2 runs (112 to 142 atoms): 33 to 37 s each on 16 vCPUs (AMD EPYC).", "searches for saddles and their ends with a learned potential, and not DFT (142 atoms): 37 s on one shared H100.", "rev-vdW-DF2 force constants of an adsorbate by finite differences in our DFT code, 5 runs (142 atoms): 842 to 1,422 s each on 16 vCPUs (AMD EPYC)."]}